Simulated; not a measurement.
{"formula": "CuRh2O4", "space_group": "I4_1/amd", "property": "phonon spectrum", "method": {"name": "harmonic phonons by finite displacements in r²SCAN", "program": "The DFT code for the forces and phonopy 4.13 for the interpolation, with our own scripts for the force constants and sums", "known_error": "In our tests on crystals that r²SCAN makes magnetic metals, the highest optical frequency at Γ, without any longitudinal shift, was typically 4% from the measured one and at worst 19% (12 crystals), but it gave a stable ferromagnet (hcp Co) a large imaginary mode in two programs."}, "notes": ["The force constants are from frozen waves at 4 distinct wavevectors, on a superlattice that is at least 11 Å across.", "The electrons are smeared by 0.15 eV, which weakens any anomaly that comes from the Fermi surface.", "The sums over the modes are given whether or not the crystal survives to each temperature, and leave out anharmonicity, thermal expansion, the electrons' part and the spins' part.", "The k-points can move a metal's low modes far: in our tests a denser mesh raised one by half in one metal, and made a large imaginary one real in another.", "The spectrum is that of this magnetic state, and weak moments that the real metal lacks could hide an instability.", "An instability that the Fermi surface causes between the calculated wavevectors could be missed, as could a weak one to a uniform strain.", "The Debye temperature is that of a Debye spectrum with the same mean frequency, and can lie far from the usual one, which rests on the sound waves.", "The dispersion's lines are in the reciprocal axes of the conventional cell, and run from Γ up to the wave that doubles the primitive cell. A point with * is interpolated, which is least sure for the lowest branches, and can make a real mode imaginary.", "Wavevectors q are in the reciprocal axes of the conventional cell.", "The remaining notes are on the crystal's structure and ground state.", "A real form can lie above another if it is made at high pressure or temperature. DFT can also misrank two forms, as r²SCAN puts rutile above anatase, and hcp Co above bcc.", "r²SCAN binds monovalent Cu in oxides too weakly against divalent Cu and the metal, by about 0.1 eV for each Cu atom in our test against measurement. So it makes Cu₂O unstable against CuO and Cu, though the real one is stable.", "Without a U, r²SCAN can turn an insulating oxide or halide with moments into a metal.", "r²SCAN can give a metal moments that are too large, or that the real one lacks, and can choose the wrong order."], "caution": "Some of these results are doubtful; see the notes after them.", "values": {"has_imaginary_modes": false, "highest_frequency_cm-1": 583, "optical_frequencies_at_gamma_cm-1": [91, 99, 154, 154, 157, 157, 175, 175, 177, 257, 259, 266, 266, 277, 356, 429, 447, 463, 464, 466, 466, 466, 470, 470, 476, 476, 476, 481, 482, 517, 517, 525, 525, 536, 562, 563, 563, 563, 568], "frequencies_at_zone_boundary_cm-1": {"q = (1/2, 0, 1/2)": [72, 83, 93, 98, 112, 140, 147, 149, 164, 175, 186, 200, 209, 223, 223, 248, 256, 323, 420, 435, 437, 450, 456, 468, 479, 489, 491, 498, 499, 504, 506, 508, 510, 516, 517, 526, 536, 542, 546, 553, 565, 583], "q = (1/2, 1/2, 0)": [76, 76, 118, 118, 132, 132, 147, 147, 188, 188, 202, 202, 210, 210, 215, 215, 276, 276, 434, 434, 456, 456, 468, 468, 472, 472, 492, 492, 493, 493, 504, 504, 511, 511, 524, 524, 552, 552, 557, 557, 560, 560], "q = (0, 0, 1)": [90, 90, 102, 102, 108, 108, 154, 154, 171, 171, 180, 180, 198, 198, 211, 211, 302, 302, 428, 428, 442, 442, 444, 444, 490, 490, 500, 500, 511, 511, 517, 517, 520, 520, 524, 524, 540, 540, 551, 551, 570, 570]}, "dispersion_cm-1": {"(ζ, 0, 0)": {"ζ = 0": [0, 0, 0, 91, 99, 154, 154, 157, 157, 175, 175, 177, 257, 259, 266, 266, 277, 356, 429, 447, 463, 464, 466, 466, 466, 470, 470, 476, 476, 476, 481, 482, 517, 517, 525, 525, 536, 562, 563, 563, 563, 568], "ζ = 1/2*": [53, 78, 88, 108, 126, 140, 144, 154, 160, 173, 176, 203, 206, 233, 238, 247, 248, 318, 428, 439, 443, 444, 452, 466, 469, 471, 487, 501, 504, 505, 509, 510, 510, 519, 526, 532, 540, 541, 543, 553, 568, 577], "ζ = 1": [90, 90, 102, 102, 108, 108, 154, 154, 171, 171, 180, 180, 198, 198, 211, 211, 302, 302, 428, 428, 442, 442, 444, 444, 490, 490, 500, 500, 511, 511, 517, 517, 520, 520, 524, 524, 540, 540, 551, 551, 570, 570]}, "(ζ, ζ, 0)": {"ζ = 0": [0, 0, 0, 91, 99, 154, 154, 157, 157, 175, 175, 177, 257, 259, 266, 266, 277, 356, 429, 447, 463, 464, 466, 466, 466, 470, 470, 476, 476, 476, 481, 482, 517, 517, 525, 525, 536, 562, 563, 563, 563, 568], "ζ = 1/4*": [36, 58, 96, 99, 115, 149, 153, 154, 156, 171, 176, 187, 236, 242, 247, 255, 261, 325, 433, 445, 448, 450, 455, 465, 466, 478, 480, 483, 486, 497, 500, 504, 512, 515, 526, 531, 541, 547, 557, 560, 560, 572], "ζ = 1/2": [76, 76, 118, 118, 132, 132, 147, 147, 188, 188, 202, 202, 210, 210, 215, 215, 276, 276, 434, 434, 456, 456, 468, 468, 472, 472, 492, 492, 493, 493, 504, 504, 511, 511, 524, 524, 552, 552, 557, 557, 560, 560]}, "(0, 0, ζ)": {"ζ = 0": [0, 0, 0, 91, 99, 154, 154, 157, 157, 175, 175, 177, 257, 259, 266, 266, 277, 356, 429, 447, 463, 464, 466, 466, 466, 470, 470, 476, 476, 476, 481, 482, 517, 517, 525, 525, 536, 562, 563, 563, 563, 568], "ζ = 1/2*": [51, 51, 85, 97, 100, 148, 148, 153, 153, 172, 172, 188, 232, 234, 234, 243, 287, 326, 419, 446, 446, 448, 449, 453, 484, 484, 487, 493, 496, 501, 501, 508, 513, 513, 528, 528, 544, 546, 548, 556, 556, 581], "ζ = 1": [90, 90, 102, 102, 108, 108, 154, 154, 171, 171, 180, 180, 198, 198, 211, 211, 302, 302, 428, 428, 442, 442, 444, 444, 490, 490, 500, 500, 511, 511, 517, 517, 520, 520, 524, 524, 540, 540, 551, 551, 570, 570]}}, "density_of_states": {"bin_width_cm-1": 40, "percent_of_modes": [0, 3, 6, 10, 8, 7, 5, 2, 1, 0, 5, 12, 21, 15, 4]}, "mean_frequency_cm-1": 360, "mean_frequency_by_element_cm-1": {"Cu": 139, "Rh": 247, "O": 472}, "debye_temperature_of_the_mean_frequency_K": 691, "widest_gap_cm-1": 62, "branch_groups": [{"branches": 18, "range_cm-1": [0, 357], "kinetic_energy_percent": {"Rh": 54, "Cu": 33, "O": 13}}, {"branches": 24, "range_cm-1": [419, 583], "kinetic_energy_percent": {"O": 90}}], "zero_point_energy_meV_per_atom": 67.0, "vibrational_free_energy_meV_per_atom": {"50 K": 67, "100 K": 65, "200 K": 57, "298 K": 41, "600 K": -43, "1000 K": -210}, "vibrational_entropy_J_per_K_mol_atoms": {"50 K": 1.2, "100 K": 4.6, "200 K": 12.0, "298 K": 18.7, "600 K": 33.7, "1000 K": 45.9}, "isochoric_heat_capacity_J_per_K_mol_atoms": {"50 K": 2.8, "100 K": 7.2, "200 K": 14.7, "298 K": 19.0, "600 K": 23.2, "1000 K": 24.3}, "isochoric_specific_heat_at_298_K_J_per_g_K": 0.398, "mean_on_site_force_constant_N_per_m": {"Cu": 86, "Rh": 473, "O": 221}, "rms_displacement_along_one_axis_at_298_K_Å": {"Cu": 0.101, "Rh": 0.064, "O": 0.078}, "rms_displacement_along_one_axis_at_0_K_Å": {"Cu": 0.047, "Rh": 0.03, "O": 0.051}, "rms_displacement_by_axis_at_298_K_Å": {"Cu": {"c": 0.133, "perpendicular to c": 0.08}, "Rh": {"c": 0.076, "perpendicular to c": 0.058}, "O": {"c": 0.09, "perpendicular to c": 0.072}}}, "structure": {"origin_choice": 2, "cell": {"a": 6.155, "c": 8.045}, "sites": [["Cu", "4a", 0, 0.75, 0.125], ["Rh", "8d", 0, 0, 0.5], ["O", "16h", 0, 0.0326, 0.2473]], "relaxed_in": "r²SCAN", "starting_structure": "a calculated one from the Materials Project"}, "ground_state": {"method": "r²SCAN", "program": "dft", "energy_above_hull_meV_per_atom": 19, "magnetic_order": "ferromagnetic"}, "notes_on_the_results": {"notes": ["The zone's boundary is listed only where a wave doubles the cell. The softest mode there has 54% of its kinetic energy on Cu, 35% on Rh and 10% on O, and moves the atoms mostly along c. Cu moves furthest.", "It's calculated as a metal, without LO–TO splitting, so if the real crystal has a gap, the top of each band of modes may be too low.", "The forces are those of its calculated ferromagnetic order at 0 K.", "The remaining notes are on the crystal's structure and ground state.", "The crystal's relaxation began in space group Fd-3m with 14 atoms in the primitive cell, and didn't keep that symmetry.", "The crystal lies 19 meV per atom above another structure of this formula, one built by analogy with a form of NaRh₂O₄, in space group Pnma."]}, "run_times": {"this_property": ["r²SCAN single point, 35 runs (spin-polarised): from 29 s (14 atoms, 576 k-points) to 7.1 min (28 atoms, 288 k-points) on 16 vCPUs, summing to 2.2 h.", "phonopy, phonon spectrum and thermal properties from given force constants (14 atoms): 2 s on 4 vCPUs (Intel Xeon).", "phonopy, phonon density of states from given force constants (14 atoms): 2 s on 4 vCPUs (Intel Xeon).", "phonopy, phonon dispersion from given force constants (14 atoms): 2 s on 4 vCPUs (Intel Xeon).", "Together these used 35 vCPU-hours."]}}